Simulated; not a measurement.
{"material": "amorphous SiO₂/largely crystalline HfO₂ with an oxide layer of 75% B and 25% Tm", "family": "dipole layers between amorphous silica and largely crystalline hafnia", "design": {"dopant": "Tm", "codopant": "B", "share": 75}, "added_cations_1e14_per_cm2": {"B": 5.44, "Tm": 1.81}, "method": "Learned potentials made this structure. NEP89 quenched the two films, and PET-MAD relaxed them, and then, with every mass set to 25 u, melted the middle of the stack at 5000 K, held it at 3200 K for 4.5 ps, cooled it to 1400 K in 9 ps and then to 100 K, and relaxed it. r²SCAN in our DFT code at 500 eV (PAW, Γ point, dipole correction) then relaxed it for up to 12 steps, towards 0.12 eV/Å. Atoms tagged 0 stayed where the potentials put them, and those tagged 2 moved as one body. The undoped stacks' and crystalline oxides' values were calculated beforehand in our DFT code, with the same PAW files. A threshold shift is the vacuum step of a blank, which is the same stack with a layer of HfO₂, less this stack's. The learned potential is poor for open 4f shells, so it melted Lu in place of Tm, and only the DFT relaxation tells the two apart. There Tm is trivalent, with its 4f electrons held in the core, so their levels are left out of the gap.", "check_against_measurements": "This method missed its check: for six elements, differences between mean shifts were 0.32 V off, where 0.25 was allowed and predicting no change gives 0.44. That supports a large change's direction, and not its size. The other quantities are unchecked. No measured shift was compared for B. No measured shift was compared for Tm.", "limits": "There is no silicon channel, gate metal or fixed charge, and the layer was put at the interface by hand. The potentials have no explicit long-range electrostatics. PET-MAD's energies favour large dipoles more than r²SCAN's do, so it probably exaggerates differences between layers. The slab's free faces can set its gap. The melt's height is fixed by an assumed volume for each oxide, which the added thickness mostly repeats.", "note": "This is one small glass. Its step scatters from glass to glass by 0.6 to 1.2 V, depending on the layer, so only the mean of many is a prediction. A state's shares are as our DFT code divides it among the atoms, and another division would give other shares.", "caution": "Some of these results are doubtful; see the notes after them.", "zero_of_the_shifts": "The blank only adds HfO₂ to HfO₂, which should shift nothing, yet its vacuum step lies 0.26 ± 0.05 V from that of the stack with no layer, for an unknown cause. So the zero of these shifts is unsure by about that much, and those from the blank were mostly more negative than the measured ones. This layer's mean shift is negative from the blank and positive from the stack with no layer, so the calculation doesn't show which way it moves a threshold.", "threshold_shift_of_all_cells_V": {"mean": -0.228, "standard_error": 0.086, "cells": 127, "mean_from_the_stack_with_no_layer": 0.036}, "r2SCAN": {"vacuum_step_hafnia_less_silica_eV": -1.278, "slab_gap_eV": 3.861, "highest_filled_state_shares": {"O": 0.94, "Si": 0.0, "Hf": 0.06, "B": 0.0, "Tm": 0.0}, "lowest_empty_state_shares": {"O": 0.4, "Si": 0.0, "Hf": 0.59, "B": 0.0, "Tm": 0.0}, "threshold_shift_V": 0.303, "largest_force_left_eV_per_angstrom": 0.101, "dopants": {"B": {"effective_coordination_number": 2.94, "oxygen_bond_angstrom": 1.367, "share_of_its_oxygens_on_Si": 0.13, "share_of_its_oxygens_on_Hf": 0.6}, "Tm": {"effective_coordination_number": 5.43, "oxygen_bond_angstrom": 2.235, "share_of_its_oxygens_on_Si": 0.25, "share_of_its_oxygens_on_Hf": 0.67}}, "Si_O_Si_bridges": 45, "oxygens_on_one_Si": 6, "O_O_bonds": 0}, "structure_from_the_learned_potentials": {"cell_angstrom": [10.5, 10.5, 29.0], "elements": "O O O O O O Si O Si Si Si O O O O O Si Si Si O O O O O O Si Si Si O O O Si O O O O Si O O O O Si O O O O Si Si O O Si Si O O Si O O O O O Si Si Si Si O O O Si O O O Si O O Hf O O Hf O Hf O O O Hf O Hf O O O O Hf O Hf Hf Hf Hf O O O O O O Hf O O O Hf O Hf O O O O Hf O O Hf Hf O O O Hf O O Hf O Hf O O O Hf Hf O O O Hf Hf O O O O Hf O O B B O O B Tm B B O O O O Tm O O O O B O O", "tags": "10111001101101000101001001100010000101111001000010001111001111100101010121112212222122111221211121121122211112112222121221122112211122122111222111111111111111111111", "positions_angstrom": [[8.018, 2.719, 9.881], [5.072, 6.774, 6.575], [5.578, 6.356, 10.146], [8.911, 2.641, 12.147], [0.86, 8.99, 12.796], [7.881, 7.636, 6.238], [1.552, 8.604, 6.58], [5.144, 8.928, 10.49], [4.352, 5.316, 9.854], [4.148, 9.952, 6.413], [7.896, 9.86, 11.267], [2.75, 8.223, 11.067], [2.979, 3.093, 6.482], [3.626, 2.393, 12.389], [3.766, 5.393, 8.305], [9.77, 1.144, 8.67], [4.413, 2.364, 6.714], [4.093, 8.825, 11.732], [8.202, 1.289, 9.074], [4.845, 3.876, 10.452], [1.189, 4.68, 8.064], [5.832, 3.13, 6.406], [1.468, 0.843, 11.99], [2.469, 7.542, 7.445], [9.342, 5.638, 5.517], [0.913, 7.636, 13.691], [3.09, 0.959, 11.903], [9.357, 4.074, 5.964], [6.7, 7.83, 8.43], [0.802, 9.751, 7.444], [0.932, 6.715, 9.97], [0.252, 5.694, 8.925], [4.373, 0.968, 5.866], [9.897, 6.681, 7.925], [2.63, 5.498, 5.982], [8.195, 5.021, 11.845], [3.447, 0.871, 8.867], [9.4, 10.112, 11.783], [0.698, 9.837, 10.037], [6.252, 2.761, 12.44], [1.472, 6.518, 12.634], [7.42, 2.819, 6.686], [1.883, 1.278, 8.684], [3.099, 5.622, 10.811], [0.444, 3.66, 5.876], [4.423, 2.023, 8.302], [1.805, 4.212, 6.607], [0.62, 0.262, 8.683], [7.123, 0.373, 12.288], [3.784, 10.035, 8.006], [9.432, 7.019, 6.385], [6.34, 7.835, 6.852], [3.793, 10.167, 12.61], [9.879, 4.612, 9.904], [6.246, 7.834, 9.989], [1.865, 7.884, 14.995], [8.34, 2.939, 5.278], [7.462, 1.465, 7.619], [7.311, 4.169, 14.98], [3.683, 0.728, 10.422], [4.846, 3.412, 12.022], [8.772, 3.841, 10.891], [2.038, 6.767, 11.139], [3.541, 6.37, 7.03], [8.438, 3.956, 7.362], [7.649, 10.48, 9.785], [2.795, 9.296, 5.708], [7.584, 1.895, 12.771], [5.598, 9.187, 6.288], [9.985, 7.143, 14.259], [0.24, 7.899, 5.841], [0.508, 10.054, 11.639], [7.744, 3.026, 21.704], [3.957, 3.009, 18.113], [2.34, 6.723, 19.341], [6.094, 8.536, 16.541], [7.744, 10.027, 21.705], [3.905, 1.272, 22.201], [0.961, 4.022, 19.092], [1.24, 6.521, 23.296], [7.788, 1.274, 23.662], [10.272, 6.523, 21.903], [10.271, 3.023, 21.905], [9.752, 2.984, 19.35], [2.535, 4.772, 23.673], [1.24, 3.021, 23.297], [1.412, 8.608, 18.944], [5.98, 10.441, 18.808], [9.073, 2.774, 17.542], [7.787, 4.774, 23.66], [6.495, 3.021, 23.291], [3.669, 8.311, 20.043], [9.158, 4.772, 22.189], [2.546, 3.007, 19.599], [5.033, 4.925, 18.304], [7.887, 9.885, 19.615], [0.094, 1.272, 23.717], [9.392, 10.386, 15.675], [4.637, 4.729, 12.954], [5.348, 1.271, 23.722], [3.885, 6.757, 18.055], [10.21, 8.496, 16.841], [1.241, 10.021, 23.297], [0.093, 4.773, 23.719], [2.494, 6.525, 21.715], [5.516, 0.873, 16.093], [9.99, 6.424, 16.503], [9.034, 6.071, 18.073], [4.725, 1.086, 17.795], [10.27, 10.021, 21.906], [0.098, 1.86, 15.162], [3.72, 1.193, 20.002], [5.018, 10.022, 21.91], [6.494, 6.52, 23.29], [2.535, 1.275, 23.674], [5.347, 8.27, 23.722], [5.149, 8.405, 18.472], [9.158, 1.272, 22.189], [1.167, 1.402, 19.414], [2.493, 3.026, 21.714], [7.745, 6.526, 21.704], [7.794, 6.374, 19.575], [5.042, 4.766, 15.308], [2.535, 8.274, 23.671], [3.907, 8.271, 22.2], [8.996, 8.272, 20.083], [1.758, 8.682, 16.816], [5.347, 4.771, 23.722], [7.787, 8.273, 23.659], [8.936, 1.162, 20.027], [2.259, 10.255, 19.694], [8.998, 2.972, 15.617], [0.093, 8.27, 23.719], [5.018, 3.022, 21.91], [6.24, 3.804, 17.092], [6.495, 10.02, 23.291], [9.158, 8.272, 22.189], [9.758, 4.774, 15.307], [8.316, 9.745, 17.607], [6.233, 5.074, 19.739], [5.019, 6.521, 21.908], [3.905, 4.771, 22.201], [2.493, 10.028, 21.715], [3.455, 4.911, 19.886], [5.199, 5.273, 14.033], [6.227, 4.206, 15.814], [4.608, 7.73, 12.806], [7.49, 8.278, 11.013], [5.765, 7.69, 13.522], [6.986, 10.198, 15.215], [0.151, 0.612, 15.622], [9.316, 9.514, 16.766], [6.561, 8.156, 19.753], [6.088, 6.363, 13.925], [7.939, 7.078, 15.866], [6.583, 8.684, 13.814], [8.297, 5.832, 13.815], [1.337, 6.603, 17.472], [8.978, 4.663, 20.136], [1.223, 10.496, 16.178], [7.826, 1.662, 14.372], [6.86, 7.369, 16.62], [3.44, 9.923, 17.829], [6.407, 6.602, 17.714]]}, "structure_after_r2SCAN": {"cell_angstrom": [10.5, 10.5, 29.0], "elements": "O O O O O O Si O Si Si Si O O O O O Si Si Si O O O O O O Si Si Si O O O Si O O O O Si O O O O Si O O O O Si Si O O Si Si O O Si O O O O O Si Si Si Si O O O Si O O O Si O O Hf O O Hf O Hf O O O Hf O Hf O O O O Hf O Hf Hf Hf Hf O O O O O O Hf O O O Hf O Hf O O O O Hf O O Hf Hf O O O Hf O O Hf O Hf O O O Hf Hf O O O Hf Hf O O O O Hf O O B B O O B Tm B B O O O O Tm O O O O B O O", "tags": "10111001101101000101001001100010000101111001000010001111001111100101010121112212222122111221211121121122211112112222121221122112211122122111222111111111111111111111", "positions_angstrom": [[7.999, 2.709, 9.862], [5.072, 6.774, 6.575], [5.592, 6.332, 10.142], [8.881, 2.64, 12.132], [0.885, 8.908, 12.706], [7.881, 7.636, 6.238], [1.552, 8.604, 6.58], [5.207, 8.914, 10.515], [4.388, 5.273, 9.834], [4.148, 9.952, 6.413], [7.916, 9.811, 11.218], [2.826, 8.164, 11.028], [2.979, 3.093, 6.482], [3.613, 2.359, 12.361], [3.766, 5.393, 8.305], [9.77, 1.144, 8.67], [4.413, 2.364, 6.714], [4.136, 8.789, 11.735], [8.202, 1.289, 9.074], [4.881, 3.832, 10.429], [1.189, 4.68, 8.064], [5.832, 3.13, 6.406], [1.468, 0.803, 11.98], [2.469, 7.542, 7.445], [9.342, 5.638, 5.517], [0.967, 7.534, 13.559], [3.088, 0.915, 11.894], [9.357, 4.074, 5.964], [6.7, 7.83, 8.43], [0.802, 9.751, 7.444], [0.97, 6.73, 9.911], [0.252, 5.694, 8.925], [4.373, 0.968, 5.866], [9.897, 6.681, 7.925], [2.63, 5.498, 5.982], [8.102, 5.011, 11.721], [3.447, 0.871, 8.867], [9.401, 10.098, 11.784], [0.694, 9.818, 10.017], [6.232, 2.7, 12.444], [1.478, 6.411, 12.511], [7.42, 2.819, 6.686], [1.883, 1.278, 8.684], [3.121, 5.55, 10.771], [0.444, 3.66, 5.876], [4.423, 2.023, 8.302], [1.805, 4.212, 6.607], [0.62, 0.262, 8.683], [7.088, 0.331, 12.179], [3.784, 10.035, 8.006], [9.432, 7.019, 6.385], [6.34, 7.835, 6.852], [3.784, 10.122, 12.603], [9.894, 4.603, 9.905], [6.275, 7.8, 9.986], [2.006, 7.71, 14.791], [8.34, 2.939, 5.278], [7.462, 1.465, 7.619], [7.435, 4.014, 14.774], [3.689, 0.688, 10.415], [4.841, 3.363, 11.997], [8.751, 3.828, 10.85], [2.089, 6.724, 11.06], [3.541, 6.37, 7.03], [8.438, 3.956, 7.362], [7.691, 10.442, 9.738], [2.795, 9.296, 5.708], [7.563, 1.823, 12.719], [5.598, 9.187, 6.288], [10.054, 7.059, 14.144], [0.24, 7.899, 5.841], [0.507, 10.024, 11.616], [7.801, 2.638, 21.409], [4.03, 2.665, 17.819], [2.44, 6.355, 19.057], [6.112, 8.202, 16.297], [7.801, 9.639, 21.409], [3.962, 0.884, 21.906], [1.045, 3.693, 18.825], [1.297, 6.133, 23.001], [7.845, 0.886, 23.366], [10.329, 6.135, 21.607], [10.328, 2.635, 21.609], [9.855, 2.604, 19.074], [2.592, 4.384, 23.377], [1.298, 2.633, 23.002], [1.52, 8.267, 18.708], [6.072, 10.084, 18.56], [9.241, 2.466, 17.239], [7.844, 4.386, 23.364], [6.552, 2.633, 22.996], [3.754, 7.928, 19.774], [9.215, 4.384, 21.894], [2.624, 2.674, 19.306], [5.121, 4.55, 17.987], [7.964, 9.512, 19.321], [0.151, 0.884, 23.422], [9.577, 10.153, 15.437], [4.624, 4.68, 12.926], [5.405, 0.883, 23.427], [3.993, 6.38, 17.787], [10.35, 8.278, 16.678], [1.298, 9.633, 23.002], [0.15, 4.385, 23.423], [2.551, 6.137, 21.42], [5.565, 0.532, 15.868], [10.129, 6.197, 16.296], [9.152, 5.712, 17.808], [4.814, 0.751, 17.572], [10.327, 9.633, 21.61], [0.252, 1.631, 14.896], [3.787, 0.839, 19.713], [5.076, 9.634, 21.614], [6.551, 6.132, 22.995], [2.592, 0.887, 23.378], [5.404, 7.882, 23.427], [5.214, 8.047, 18.235], [9.215, 0.884, 21.894], [1.219, 1.071, 19.155], [2.55, 2.638, 21.418], [7.802, 6.138, 21.409], [7.867, 5.978, 19.279], [5.168, 4.562, 15.253], [2.592, 7.886, 23.376], [3.964, 7.883, 21.904], [9.076, 7.904, 19.773], [1.901, 8.463, 16.601], [5.404, 4.383, 23.427], [7.844, 7.885, 23.363], [9.01, 0.776, 19.723], [2.309, 9.926, 19.435], [9.173, 2.785, 15.34], [0.15, 7.882, 23.424], [5.076, 2.634, 21.614], [6.408, 3.39, 16.856], [6.552, 9.632, 22.996], [9.215, 7.884, 21.893], [9.886, 4.608, 15.039], [8.343, 9.457, 17.241], [6.305, 4.686, 19.433], [5.076, 6.133, 21.612], [3.962, 4.383, 21.905], [2.55, 9.64, 21.42], [3.549, 4.541, 19.609], [5.234, 5.161, 14.01], [6.38, 3.93, 15.63], [4.66, 7.707, 12.819], [7.563, 8.225, 10.942], [5.857, 7.571, 13.447], [7.156, 9.936, 15.132], [0.317, 0.395, 15.397], [9.452, 9.269, 16.507], [6.649, 7.788, 19.478], [6.096, 6.256, 13.914], [8.064, 6.897, 15.691], [6.809, 8.479, 13.622], [8.343, 5.768, 13.701], [1.465, 6.312, 17.204], [9.043, 4.27, 19.84], [1.384, 10.297, 15.992], [7.889, 1.48, 14.283], [6.934, 7.084, 16.4], [3.536, 9.582, 17.59], [6.514, 6.252, 17.444]]}, "notes_on_the_results": {"known_limit": "Where our DFT code holds a lanthanide's 4f shell in the core, it uses pslibrary's PAW files with an added f projector. That projector was set by agreement with VASP, so a repeat in VASP isn't wholly independent. "}, "run_times": ["melt and quench of 2 cells with the learned potential PET-MAD, 64 runs (164 atoms): 2,099 to 4,952 s each on 4 vCPUs (AMD EPYC, Intel Xeon).", "r²SCAN relaxation in our DFT code, 128 runs (164 atoms): 104 to 811 s each on 16 vCPUs (AMD EPYC, Intel Xeon).", "HSE06 single point in our DFT code, 4 runs (164 atoms): 453 to 1,046 s each on 16 vCPUs (AMD EPYC, Intel Xeon)."]}